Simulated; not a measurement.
{"formula": "ScZr2ZnN", "space_group": "P4/mmm", "property": "relaxed structure and formation energy", "method": {"name": "r²SCAN", "program": "dft", "known_error": "On compounds other than oxides and halides in our tests, it missed measured formation enthalpies by 0.06 eV per atom and volumes by 1.6% on average. Its competing phases and elements may have used any of our builds. Put on one zero, their energies agreed within 0.13 meV per atom in nine of ten, but about one magnetic run in fifty ended in another state."}, "notes": ["A learned potential took the relaxation's first steps, and DFT finished it. No distortion of lower symmetry was looked for, except any that an order of spins or orbitals brings, so the crystal may be unstable against one.", "The hull is built from a list of measured and predicted phases of these elements, in the same method. Most of those were relaxed by a learned potential and then loosely by DFT, which in a few left the potential's cell as it was.", "In our tests the cohesive energies of 22 transition metals missed by 0.4 eV per atom on average, and a compound carries its elements' errors in proportion.", "The states at the Fermi level are averaged over about 0.1 eV.", "Our list of phases has no other structure of this formula, so none was compared."], "values": {"formation_energy_eV_per_atom": -0.981, "energy_above_hull_meV_per_atom": 63, "cohesive_energy_eV_per_atom": 5.32, "band_gap_eV": 0.0, "states_at_fermi_level_per_eV_per_atom": 0.44, "unenhanced_sommerfeld_coefficient_mJ_per_K2_per_mol_of_atoms": 1.03, "density_g_per_cm3": 5.94, "volume_Å3_per_atom": 17.16, "magnetic_order": "none", "dimensions_of_bonding": 3, "is_polar": false, "nearest_neighbours_Å": {"Sc–N": 2.18, "Zr–N": 2.22, "Zr–Zn": 3.11}, "neighbours": {"Sc": "2 N at 2.18 Å (180° apart), 8 Zr at 3.11 Å and 4 Zn at 3.14 Å", "Zr": "2 N at 2.22 Å (180° apart), 4 Sc at 3.11 Å, 4 Zn at 3.11 Å and 4 Zr at 3.14 Å", "Zn": "8 Zr at 3.11 Å and 4 Sc at 3.14 Å [cuboctahedron]", "N": "2 Sc at 2.18 Å and 4 Zr at 2.22 Å [NSc₂Zr₄ octahedron]"}, "lowest_mixture_of_other_formulas": [{"formula": "Zr3ZnN", "space_group": "Cmcm", "share_of_atoms": 0.667, "formation_energy_eV_per_atom": -1.012, "structure_is_from": "the Materials Project"}, {"formula": "Sc3ZnN", "space_group": "R-3c", "share_of_atoms": 0.333, "formation_energy_eV_per_atom": -1.109, "structure_is_from": "OQMD"}], "energy_above_that_mixture_meV_per_atom": 63}, "structure": {"cell": {"a": 4.439, "c": 4.355}, "sites": [["Sc", "1a", 0, 0, 0], ["Zr", "2e", 0, 0.5, 0.5], ["Zn", "1c", 0.5, 0.5, 0], ["N", "1b", 0, 0, 0.5]], "relaxed_in": "r²SCAN", "before_relaxation": {"source": "a calculated one from the Alexandria database", "space_group": "P4/mmm", "cell": {"a": 4.468, "c": 4.377}, "sites": [["Sc", "1a", 0, 0, 0], ["Zr", "2e", 0, 0.5, 0.5], ["Zn", "1c", 0.5, 0.5, 0], ["N", "1b", 0, 0, 0.5]]}}, "notes_on_the_results": {"notes": ["The formation energy is relative to hcp Sc (ferromagnetic in r²SCAN, unlike the real metal; the moments lower that metal by about 40 meV per Sc atom), ω-Zr (lower in r²SCAN than its usual form), hcp Zn and N₂ molecules.", "No lower state came from starting with parallel or opposed spins."]}, "run_times": {"relaxation_and_ground_state": ["The learned potential PET-MAD, first guess at the structure, which DFT may not use (5 atoms): 17 s on 4 vCPUs (AMD EPYC).", "r²SCAN single point, 13 runs: from 6 s (5 atoms, 360 k-points, light settings) to 20 s (10 atoms, 180 k-points, spin-polarised, light settings) on 4 vCPUs (AMD EPYC), summing to 2.4 min.", "r²SCAN relaxation (5 atoms, 432 k-points, 5 steps): 12 s on 4 vCPUs (AMD EPYC).", "r²SCAN single point with band energies (5 atoms, 500 k-points, bands at 249 k-points): 12 s on 4 vCPUs (AMD EPYC).", "Together these used 12 vCPU-minutes."]}}